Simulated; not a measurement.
{"series": "Responses to fields and strains: AlN with n Ca on cation sites and n Hf on cation sites, in a cell of 48 formula units, as a film at +3% strain", "what_changes": "the number n", "about": "These values are gathered from the members' own records, and the series may have further members that aren't given here. A pair of members is compared in the methods that have both. The methods disagree on it if two put it in opposite orders, each by more than any stated margin, and it's otherwise too close to tell if one is within that margin. Signs are counted likewise. A percentage is null where the mean size is within the margin. Agreement between methods doesn't show that they're right.", "quantities": [{"quantity": "the wurtzite phase's static permittivity along c", "methods_and_checks": ["DFT, for one domain at 0 K, from structures that the learned potential PET-MAD proposed. Each functional has its own relaxations. Against measurements, the static permittivity of stress-free cells in r²SCAN+rVV10 had errors of −35 to +15% (9 values) in AlN and its alloys."], "members": [{"member": "n = 0 (Al48N48)", "r²SCAN+rVV10": 9.77, "r²SCAN": 9.76, "PBEsol": 10.56, "LDA": 10.27}, {"member": "n = 4 (Al40Ca4Hf4N48)", "r²SCAN+rVV10": 12.03, "r²SCAN": 12.01, "PBEsol": 13.12, "LDA": 12.86}, {"member": "n = 8 (Al32Ca8Hf8N48)", "r²SCAN+rVV10": 13.46, "r²SCAN": 13.5, "PBEsol": 14.66, "LDA": 14.44}], "agreement": {"margin": 0.05, "all methods": {"on_each_member's_sign": {"agree": 3, "disagree": 0}, "on_each_pair's_order": {"agree": 3, "disagree": 0}}, "r²SCAN against r²SCAN+rVV10": {"on_each_member's_sign": {"agree": 3, "disagree": 0}, "on_each_pair's_order": {"agree": 3, "disagree": 0}, "mean_difference": 0.00333, "mean_absolute_difference_as_percent_of_the_mean_size": 0.2, "mean_absolute_difference_in_changes_between_members_as_percent_of_their_mean_size": 1.6}, "PBEsol against r²SCAN+rVV10": {"on_each_member's_sign": {"agree": 3, "disagree": 0}, "on_each_pair's_order": {"agree": 3, "disagree": 0}, "mean_difference": 1.03, "mean_absolute_difference_as_percent_of_the_mean_size": 8.7, "mean_absolute_difference_in_changes_between_members_as_percent_of_their_mean_size": 11.1}, "LDA against r²SCAN+rVV10": {"on_each_member's_sign": {"agree": 3, "disagree": 0}, "on_each_pair's_order": {"agree": 3, "disagree": 0}, "mean_difference": 0.77, "mean_absolute_difference_as_percent_of_the_mean_size": 6.6, "mean_absolute_difference_in_changes_between_members_as_percent_of_their_mean_size": 13.0}}}, {"quantity": "the wurtzite phase's e33, in C/m²", "methods_and_checks": ["DFT, for one domain at 0 K, from structures that the learned potential PET-MAD proposed. Each functional has its own relaxations. Against measurements, the constants e of stress-free cells in r²SCAN+rVV10 had errors of −13 to +24% (14 values) in AlN and its alloys."], "members": [{"member": "n = 0 (Al48N48)", "r²SCAN+rVV10": 2.13, "r²SCAN": 2.08, "PBEsol": 2.25, "LDA": 2.32}, {"member": "n = 4 (Al40Ca4Hf4N48)", "r²SCAN+rVV10": 2.52, "r²SCAN": 2.44, "PBEsol": 2.72, "LDA": 2.83}, {"member": "n = 8 (Al32Ca8Hf8N48)", "r²SCAN+rVV10": 2.53, "r²SCAN": 2.41, "PBEsol": 2.76, "LDA": 2.95}], "agreement": {"margin": 0.015, "all methods": {"on_each_member's_sign": {"agree": 3, "disagree": 0}, "on_each_pair's_order": {"agree": 2, "disagree": 1}}, "r²SCAN against r²SCAN+rVV10": {"on_each_member's_sign": {"agree": 3, "disagree": 0}, "on_each_pair's_order": {"agree": 2, "disagree": 0, "too_close_to_tell": 1}, "mean_difference": -0.0833, "mean_absolute_difference_as_percent_of_the_mean_size": 3.5, "mean_absolute_difference_in_changes_between_members_as_percent_of_their_mean_size": 17.5}, "PBEsol against r²SCAN+rVV10": {"on_each_member's_sign": {"agree": 3, "disagree": 0}, "on_each_pair's_order": {"agree": 2, "disagree": 0, "too_close_to_tell": 1}, "mean_difference": 0.183, "mean_absolute_difference_as_percent_of_the_mean_size": 7.7, "mean_absolute_difference_in_changes_between_members_as_percent_of_their_mean_size": 27.5}, "LDA against r²SCAN+rVV10": {"on_each_member's_sign": {"agree": 3, "disagree": 0}, "on_each_pair's_order": {"agree": 2, "disagree": 0, "too_close_to_tell": 1}, "mean_difference": 0.307, "mean_absolute_difference_as_percent_of_the_mean_size": 12.8, "mean_absolute_difference_in_changes_between_members_as_percent_of_their_mean_size": 57.5}}}, {"quantity": "the wurtzite phase's d33 with its plane clamped, in pm/V", "methods_and_checks": ["DFT, for one domain at 0 K, from structures that the learned potential PET-MAD proposed. Each functional has its own relaxations. Against measurements, the constants d of stress-free cells in r²SCAN+rVV10 had errors of −22 to +28% (9 values) in AlN and its alloys."], "members": [{"member": "n = 0 (Al48N48)", "r²SCAN+rVV10": 7.27, "r²SCAN": 7.08, "PBEsol": 8.55, "LDA": 8.44}, {"member": "n = 4 (Al40Ca4Hf4N48)", "r²SCAN+rVV10": 11.54, "r²SCAN": 11.09, "PBEsol": 14.2, "LDA": 14.33}, {"member": "n = 8 (Al32Ca8Hf8N48)", "r²SCAN+rVV10": 14.79, "r²SCAN": 13.88, "PBEsol": 18.5, "LDA": 19.35}], "agreement": {"margin": 0.05, "all methods": {"on_each_member's_sign": {"agree": 3, "disagree": 0}, "on_each_pair's_order": {"agree": 3, "disagree": 0}}, "r²SCAN against r²SCAN+rVV10": {"on_each_member's_sign": {"agree": 3, "disagree": 0}, "on_each_pair's_order": {"agree": 3, "disagree": 0}, "mean_difference": -0.517, "mean_absolute_difference_as_percent_of_the_mean_size": 4.6, "mean_absolute_difference_in_changes_between_members_as_percent_of_their_mean_size": 9.6}, "PBEsol against r²SCAN+rVV10": {"on_each_member's_sign": {"agree": 3, "disagree": 0}, "on_each_pair's_order": {"agree": 3, "disagree": 0}, "mean_difference": 2.55, "mean_absolute_difference_as_percent_of_the_mean_size": 22.8, "mean_absolute_difference_in_changes_between_members_as_percent_of_their_mean_size": 32.3}, "LDA against r²SCAN+rVV10": {"on_each_member's_sign": {"agree": 3, "disagree": 0}, "on_each_pair's_order": {"agree": 3, "disagree": 0}, "mean_difference": 2.84, "mean_absolute_difference_as_percent_of_the_mean_size": 25.4, "mean_absolute_difference_in_changes_between_members_as_percent_of_their_mean_size": 45.1}}}, {"quantity": "the wurtzite phase's thickness coupling kt², in %", "methods_and_checks": ["DFT, for one domain at 0 K, from structures that the learned potential PET-MAD proposed. Each functional has its own relaxations. Against measurements, the coupling of stress-free cells in r²SCAN+rVV10 had errors of −4 to +94% (7 values) in AlN and its alloys."], "members": [{"member": "n = 0 (Al48N48)", "r²SCAN+rVV10": 15.2, "r²SCAN": 14.6, "PBEsol": 17.1, "LDA": 17.7}, {"member": "n = 4 (Al40Ca4Hf4N48)", "r²SCAN+rVV10": 21.5, "r²SCAN": 20.3, "PBEsol": 24.9, "LDA": 26.3}, {"member": "n = 8 (Al32Ca8Hf8N48)", "r²SCAN+rVV10": 23.9, "r²SCAN": 21.8, "PBEsol": 28.2, "LDA": 30.8}], "agreement": {"margin": 0.15, "all methods": {"on_each_member's_sign": {"agree": 3, "disagree": 0}, "on_each_pair's_order": {"agree": 3, "disagree": 0}}, "r²SCAN against r²SCAN+rVV10": {"on_each_member's_sign": {"agree": 3, "disagree": 0}, "on_each_pair's_order": {"agree": 3, "disagree": 0}, "mean_difference": -1.3, "mean_absolute_difference_as_percent_of_the_mean_size": 6.4, "mean_absolute_difference_in_changes_between_members_as_percent_of_their_mean_size": 17.2}, "PBEsol against r²SCAN+rVV10": {"on_each_member's_sign": {"agree": 3, "disagree": 0}, "on_each_pair's_order": {"agree": 3, "disagree": 0}, "mean_difference": 3.2, "mean_absolute_difference_as_percent_of_the_mean_size": 15.8, "mean_absolute_difference_in_changes_between_members_as_percent_of_their_mean_size": 27.6}, "LDA against r²SCAN+rVV10": {"on_each_member's_sign": {"agree": 3, "disagree": 0}, "on_each_pair's_order": {"agree": 3, "disagree": 0}, "mean_difference": 4.73, "mean_absolute_difference_as_percent_of_the_mean_size": 23.4, "mean_absolute_difference_in_changes_between_members_as_percent_of_their_mean_size": 50.6}}}, {"quantity": "the wurtzite phase's C33, in GPa", "methods_and_checks": ["DFT, for one domain at 0 K, from structures that the learned potential PET-MAD proposed. Each functional has its own relaxations. Against measurements, the stiffness of stress-free cells in r²SCAN+rVV10 had errors of −16 to +14% (19 values) in AlN and its alloys."], "members": [{"member": "n = 0 (Al48N48)", "r²SCAN+rVV10": 293.0, "r²SCAN": 294.0, "PBEsol": 264.0, "LDA": 275.0}, {"member": "n = 4 (Al40Ca4Hf4N48)", "r²SCAN+rVV10": 218.0, "r²SCAN": 220.0, "PBEsol": 191.0, "LDA": 198.0}, {"member": "n = 8 (Al32Ca8Hf8N48)", "r²SCAN+rVV10": 171.0, "r²SCAN": 173.0, "PBEsol": 149.0, "LDA": 152.0}], "agreement": {"margin": 1.5, "all methods": {"on_each_member's_sign": {"agree": 3, "disagree": 0}, "on_each_pair's_order": {"agree": 3, "disagree": 0}}, "r²SCAN against r²SCAN+rVV10": {"on_each_member's_sign": {"agree": 3, "disagree": 0}, "on_each_pair's_order": {"agree": 3, "disagree": 0}, "mean_difference": 1.67, "mean_absolute_difference_as_percent_of_the_mean_size": 0.7, "mean_absolute_difference_in_changes_between_members_as_percent_of_their_mean_size": 0.8}, "PBEsol against r²SCAN+rVV10": {"on_each_member's_sign": {"agree": 3, "disagree": 0}, "on_each_pair's_order": {"agree": 3, "disagree": 0}, "mean_difference": -26.0, "mean_absolute_difference_as_percent_of_the_mean_size": 11.4, "mean_absolute_difference_in_changes_between_members_as_percent_of_their_mean_size": 5.7}, "LDA against r²SCAN+rVV10": {"on_each_member's_sign": {"agree": 3, "disagree": 0}, "on_each_pair's_order": {"agree": 3, "disagree": 0}, "mean_difference": -19.0, "mean_absolute_difference_as_percent_of_the_mean_size": 8.4, "mean_absolute_difference_in_changes_between_members_as_percent_of_their_mean_size": 1.6}}}]}